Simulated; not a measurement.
{"subject": "Diffusion of one O adatom on bare GaAs(110)", "series": ["Adatoms on bare GaAs(110), in which the adatom changes", "O adatoms on bare faces of compounds and semiconductors, in which the substrate changes"], "substrate": "The cell has Ga₃₀As₃₀ and one adatom, in 11.98 × 11.30 Å at 90°, and is 24.0 Å high. The slab was cut from the bulk crystal, with 5 atomic layers and a bare, relaxed back. The lowest 2 are held. Its lattice constants are r²SCAN+rVV10's. The clean slab was relaxed in each semilocal method, also from one random shake, which found nothing lower by over 0.02 eV.", "method": {"r²SCAN+rVV10": "Plane-wave PAW in the DFT code, with a cutoff of 570 eV (the middle of a smooth one), 2 × 2 k-points shifted off Γ, Gaussian smearing of 0.01 eV extrapolated to zero, and a dipole correction. Spin is collinear, with a free moment. Each site and saddle is converged to 0.03 eV/Å on DFT's own forces, and each saddle's DFT curvature along its path is negative or nearly zero, unless a doubt says otherwise. Forces had an SCF tolerance of 1e-6 eV an atom, which is looser than the default. Each energy had the default, and the program's search for lower electronic states.", "rev-vdW-DF2": "Converged in the same way in the same cell, with a cutoff of 510 eV. Its points began at r²SCAN+rVV10's, and it had no search of its own for other sites or paths.", "PBEsol": "Converged in the same way in the same cell, with a cutoff of 510 eV. Its points began at r²SCAN+rVV10's, and it had no search of its own for other sites or paths.", "HSE06+D3(BJ)": "Single points on r²SCAN+rVV10's structures, at 510 eV, with the search for lower electronic states. D3 has its published weights, under which its coefficients can jump along a path, so the barriers are HSE06's without it. Only each route's highest saddle was repeated.", "search": "The learned potential PET-MAD-S v1.6.0, corrected to this case's 113 r²SCAN+rVV10 points, proposed the structures. From 16 unlike places it found 12 sites and traced 47 paths between sites. Exchange with the surface's atoms isn't covered. Every energy here is DFT's, but which sites a saddle joins, and the stability of each point in other directions, rest on that corrected potential. Its last rounds also let routes stop at minima beneath the surface that lie above the lowest site, and those then count among its sites.", "left_out": "The energies have no zero-point or thermal part, and no spin–orbit coupling. The cell is neutral, and the surface has no defects but those named."}, "known_errors": ["Against 87 measured barriers on flat faces, mostly of metals, r²SCAN+rVV10's median error is 26% (0.08 eV), more often too high than too low, which misses our mark of 20%. Between cases that share an adatom or a substrate and differ by over 0.1 eV, it has the right order in 169 of 186 pairs, with a mean error of 47% of the mean difference. The measurements have errors too, and those of different laboratories sometimes differ severalfold. Only 9 of them aren't on metals (Ge(001), Si(001), TiO2(110), graphene), and there the median error is 31% (0.09 eV), or 26% in PBEsol.", "Against 26 measured adsorption energies of metal atoms, nearly all on metals, r²SCAN+rVV10's median error is 26% (0.53 eV; always guessing the measured median gives 15%), and it binds too strongly in 21. That misses our mark of 10%.", "A harder search from other starts, begun on another potential, was made for 19 random cases of this sort (4 slower ones, on the less symmetric faces above all, had not ended, and may do worse). It changed 1 of 18 barriers by over 0.03 eV (+0.12 eV), and 3 more had a value in only one of the searches. Rearranged structures are only met by chance, and it met one over 0.1 eV below the usual search's lowest in 4 of those cases. In one its lowest site was 0.1 eV (3%) lower.", "Thicker or wider slabs of this sort weren't tried with an adatom."], "meanings": "An adsorption energy is from the clean slab and the free atom, and is negative where the atom binds. A barrier for hopping is the highest saddle on the lowest route that was found from the adatom's lowest site to a copy of it, less that site's energy. A structure counts as rearranged, and not as a site, if an atom of the slab has left its place, or if the adatom lies over 2 Å below where it would touch the slab from above (by covalent radii).", "doubts": ["Some of these results are doubtful; see the notes after them."], "energies_eV": {"barrier for hopping, in the easiest direction": {"r²SCAN+rVV10": 1.876, "rev-vdW-DF2": 1.664, "PBEsol": 1.722, "HSE06": 2.288}, "barrier for hopping, in any other direction": {"r²SCAN+rVV10": 2.018, "rev-vdW-DF2": 1.835, "PBEsol": 1.775, "HSE06": 2.345}, "adsorption energy": {"r²SCAN+rVV10": -4.381, "rev-vdW-DF2": -4.633, "PBEsol": -4.94, "HSE06+D3(BJ)": -4.147}}, "agreement_between_methods": ["The barrier for hopping spans 0.624 eV among these 4 methods, or 33% of their mean size.", "The adsorption energy spans 0.793 eV among these 4 methods, or 18% of their mean size.", "They agree on the sign of each energy that more than one of them gives."], "rates_per_second": {"about": "At 25, 100, 250 and 400 °C, for crossing one copy of that saddle from the site that its barrier counts from, by transition-state theory with no tunnelling or recrossing. Every method takes r²SCAN+rVV10's prefactors, which treat the adatom alone, on a held slab, as a quantum harmonic oscillator. The prefactors haven't been checked against measurements, and an error of 0.1 eV in a barrier changes a rate 49-fold at 25 °C and 5.6-fold at 400 °C.", "hopping, in the easiest direction": {"prefactor": "1.3e13, 1.2e13, 1.1e13, 1.1e13 (from vibrations of 4.3, 12.7 and 20.4 THz at the site, and 6.9 and 16.1 THz across the saddle)", "r²SCAN+rVV10": "2.6e-19, 5.6e-13, 9.4e-6, 9.7e-2", "rev-vdW-DF2": "1.0e-15, 4.1e-10, 1.0e-3, 3.7e0", "PBEsol": "1.1e-16, 6.8e-11, 2.9e-4, 1.4e0", "HSE06": "2.8e-26, 1.5e-18, 1.0e-9, 8.0e-5", "fastest_over_slowest": "3.5e10, 2.7e8, 1.0e6, 4.7e4"}, "hopping, in any other direction": {"prefactor": "1.2e13, 1.1e13, 9.8e12, 9.5e12 (from vibrations of 4.3, 12.7 and 20.4 THz at the site, and 7.1 and 17.4 THz across the saddle)", "r²SCAN+rVV10": "8.9e-22, 5.9e-15, 3.6e-7, 7.4e-3", "rev-vdW-DF2": "1.1e-18, 1.7e-12, 2.1e-5, 1.7e-1", "PBEsol": "1.1e-17, 1.1e-11, 7.8e-5, 4.9e-1", "HSE06": "2.6e-27, 2.3e-19, 2.5e-10, 2.6e-5", "fastest_over_slowest": "4.3e9, 5.0e7, 3.1e5, 1.9e4"}}, "routes_in_r²SCAN+rVV10": {"barrier for hopping, in the easiest direction": "The route runs along the [1-10] chains. On the corrected potential the route has 5 moves, of 2.0, 1.1, 1.8, 1.8 and 2.0 Å, and advances by (4.0, 0.0) Å. It stops at a minimum beneath the surface. ", "barrier for hopping, in any other direction": "The route runs across the [1-10] chains. On the corrected potential the route has 8 moves, of 2.0, 1.6, 1.1, 1.8, 2.3, 1.0, 1.8 and 2.0 Å, and advances by (0.0, -5.6) Å. It stops at a minimum beneath the surface. "}, "sites_and_saddles_in_r²SCAN+rVV10": {"lowest site": {"nearest_neighbours_A": "1 Ga at 1.80, 1 As at 1.80", "height_over_the_clean_slab's_outermost_atom_A": 0.35, "most_displaced_atom_of_the_slab": "Ga, by 0.43 Å", "adatom's_Bader_charge_e": -1.2, "adatom's_Hirshfeld_moment_muB": 0.0, "highest_filled_and_lowest_empty_level_at_the_sampled_k_points_from_the_vacuum_eV": {"r²SCAN+rVV10": [-5.61, -3.93], "HSE06+D3(BJ)": [-5.79, -3.76]}, "atoms_around_the_adatom_A": "O 0.00 0.00 0.00; Ga -1.54 -0.10 -0.93; As 1.03 1.47 -0.18; Ga 2.96 0.29 -1.02; As -1.27 -1.70 -2.67; As -3.24 1.43 -0.35; Ga 0.78 2.50 -2.46; Ga 0.77 -3.05 -2.47; As 2.76 -1.60 -2.53"}, "saddle of the hop in the easiest direction": {"energy_over_the_lowest_site_eV": 1.876, "place": "beneath the surface", "nearest_neighbours_A": "1 Ga at 1.89, 1 Ga at 1.99, 1 Ga at 2.11", "height_over_the_clean_slab's_outermost_atom_A": -1.8, "most_displaced_atom_of_the_slab": "Ga, by 0.39 Å", "adatom's_Bader_charge_e": -1.21, "adatom's_Hirshfeld_moment_muB": 0.08, "highest_filled_and_lowest_empty_level_at_the_sampled_k_points_from_the_vacuum_eV": {"HSE06+D3(BJ)": [-5.49, -5.14]}, "adatom's_rough_share_of_the_motion_along_the_path": 0.55, "atoms_around_the_adatom_A": "O 0.00 0.00 0.00; Ga 0.42 -1.39 1.20; Ga -1.59 1.12 -0.41; Ga 1.87 0.96 -0.19; As -1.77 -0.20 1.80; As 0.20 2.81 -0.42; Ga 0.15 -1.65 -2.41; As -1.86 -0.22 -2.47; As 2.35 -0.17 2.01; As 0.18 -3.15 -0.46; As 2.14 -0.21 -2.41; Ga -3.78 -1.31 1.08"}, "saddle of the hop in another direction": {"energy_over_the_lowest_site_eV": 2.018, "place": "beneath the surface", "nearest_neighbours_A": "1 Ga at 1.82, 1 Ga at 2.06", "height_over_the_clean_slab's_outermost_atom_A": -2.86, "most_displaced_atom_of_the_slab": "As, by 0.53 Å", "adatom's_Bader_charge_e": -1.11, "adatom's_Hirshfeld_moment_muB": 0.0, "highest_filled_and_lowest_empty_level_at_the_sampled_k_points_from_the_vacuum_eV": {"r²SCAN+rVV10": [-5.25, -4.39], "HSE06+D3(BJ)": [-5.32, -4.19]}, "adatom's_rough_share_of_the_motion_along_the_path": 0.63, "atoms_around_the_adatom_A": "O 0.00 0.00 0.00; Ga -1.14 -0.31 -1.39; Ga -0.58 0.27 1.96; As 1.30 1.34 -1.29; As -0.79 -1.94 1.06; Ga 1.38 2.69 0.77; Ga 3.18 -0.19 -1.36; As -2.91 1.29 -1.37; Ga 1.27 -3.16 0.76; As 1.33 1.44 2.89; As 3.19 -1.63 0.64; As -0.79 -1.63 -3.37; Ga -2.74 2.63 0.72; Ga 3.28 0.23 2.19; As -2.63 1.35 2.78; As -0.71 4.01 0.62"}, "other site 1, beneath the surface": {"energy_over_the_lowest_site_eV": 0.143, "place": "beneath the surface", "nearest_neighbours_A": "1 Ga at 1.87, 1 As at 1.91, 1 Ga at 2.01", "height_over_the_clean_slab's_outermost_atom_A": -1.06, "most_displaced_atom_of_the_slab": "As, by 0.84 Å", "adatom's_Bader_charge_e": -1.26, "adatom's_Hirshfeld_moment_muB": 0.0, "highest_filled_and_lowest_empty_level_at_the_sampled_k_points_from_the_vacuum_eV": {"r²SCAN+rVV10": [-5.48, -3.82]}, "atoms_around_the_adatom_A": "O 0.00 0.00 0.00; Ga -0.42 1.28 -1.30; As -0.60 -0.51 1.74; Ga 1.40 -1.32 0.57; Ga -2.62 -1.45 0.67; As -0.52 -0.20 -3.23; As 1.55 2.67 -1.20; As 1.44 -3.02 -1.17; As 3.40 -0.01 1.09; As -2.50 2.55 -1.12; Ga 3.49 1.16 -1.07; Ga 1.49 -1.62 -3.17; As -2.52 -3.02 -1.17"}}, "clean_surface": {"band_edges_on_a_Γ_centred_2x2_mesh_from_the_vacuum_eV": {"r²SCAN+rVV10": [-5.17, -4.16], "HSE06+D3(BJ)": [-5.33, -4.0]}, "the_same_at_the_k_points_of_the_adatom's_runs,_which_can_miss_the_edges": {"r²SCAN+rVV10": [-5.54, -3.85], "HSE06+D3(BJ)": [-5.7, -3.67]}}, "free_atom": {"moment_muB": {"r²SCAN+rVV10": 2.0, "rev-vdW-DF2": 2.0, "PBEsol": 2.0, "HSE06+D3(BJ)": 2.0}}, "notes_on_the_results": {"doubts": ["The saddle of the hop in the easiest direction lies beneath the surface.", "The saddle of the hop in another direction lies beneath the surface."]}, "run_times": ["r²SCAN+rVV10 relaxation of a clean slab (60 atoms): 88 s on 16 vCPUs (AMD EPYC).", "search for sites and paths on the learned potential PET-MAD-S v1.6.0 (61 atoms): 239 s on 8 vCPUs (Intel Xeon).", "r²SCAN+rVV10 single points that steer the search in the DFT code, 22 runs (61 atoms): 13 to 31 s each on one H100.", "search for sites and paths on the learned potential PET-MAD-S v1.6.0, corrected to the DFT points so far, 5 runs (61 atoms): 269 to 1,283 s each on 8 vCPUs (AMD EPYC, Intel Xeon).", "r²SCAN+rVV10 points that settle a minimum, and its search for lower states, in the DFT code, 2 runs (61 atoms): 29 to 39 s each on one H100.", "r²SCAN+rVV10 points that settle a saddle, and its search for lower states, in the DFT code, 10 runs (61 atoms): 40 to 141 s each on one H100.", "search for sites and paths on the learned potential PET-MAD-S v1.6.0, corrected to the DFT points so far, 3 runs (61 atoms): 520 to 1,875 s each on 16 vCPUs (AMD EPYC, Intel Xeon).", "r²SCAN+rVV10 single point of a clean slab, with the search for lower states, in the DFT code (60 atoms): 242 s on 16 vCPUs (Intel Xeon).", "r²SCAN+rVV10 states of a free atom in the DFT code (1 atoms): 51 s on 8 vCPUs (AMD EPYC).", "r²SCAN+rVV10 single point of a clean slab, for its band edges, in the DFT code (60 atoms): 7 s on one H200.", "r²SCAN+rVV10 single points for the adatom's vibrations in the DFT code, 3 runs (61 atoms): 18 to 34 s each on one H100.", "rev-vdW-DF2 relaxation of a clean slab, 2 runs (60 atoms): 38 to 86 s each on 16 vCPUs (AMD EPYC, Intel Xeon).", "rev-vdW-DF2 single point of a clean slab, with the search for lower states, in the DFT code (60 atoms): 12 s on one H100.", "rev-vdW-DF2 states of a free atom in the DFT code (1 atoms): 38 s on 8 vCPUs (AMD EPYC).", "rev-vdW-DF2 points that settle a minimum, and its search for lower states, in the DFT code, 2 runs (61 atoms): 29 to 42 s each on one H100.", "rev-vdW-DF2 points that settle a saddle, and its search for lower states, in the DFT code, 3 runs (61 atoms): 36 to 55 s each on one H100.", "PBEsol relaxation of a clean slab, 2 runs (60 atoms): 19 to 67 s each on 16 vCPUs (AMD EPYC, Intel Xeon).", "PBEsol single point of a clean slab, with the search for lower states, in the DFT code (60 atoms): 12 s on one H100.", "PBEsol states of a free atom in the DFT code (1 atoms): 16 s on 8 vCPUs (AMD EPYC).", "PBEsol points that settle a minimum, and its search for lower states, in the DFT code, 2 runs (61 atoms): 36 to 41 s each on one H100.", "PBEsol points that settle a saddle, and its search for lower states, in the DFT code, 3 runs (61 atoms): 32 to 59 s each on one H100.", "HSE06+D3(BJ) single point of a clean slab, with the search for lower states, in the DFT code (60 atoms): 44 s on one H100.", "HSE06+D3(BJ) states of a free atom in the DFT code (1 atoms): 41 s on 8 vCPUs (AMD EPYC).", "HSE06+D3(BJ) single point of a clean slab, for its band edges, in the DFT code (60 atoms): 12 s on one H200.", "HSE06+D3(BJ) single points, with the search for lower states, in the DFT code (61 atoms): 132 s on one H100."]}